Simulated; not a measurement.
{"formula": "Pb2Bi2Se2S3", "space_group": "P-3m1", "property": "one free layer's structure and bands, and the energy to peel it off the crystal", "method": {"name": "r²SCAN+rVV10, with HSE06 for the gap that is marked so", "program": "dft", "known_error": "In our tests its exfoliation energies lay within the wide scatter of measurements for three crystals and 35% under the one measurement for a fourth, the gaps of 11 monolayers were on average a fifth narrower than tunnelling spectra give on a substrate (which itself narrows them), and the ionisation energies of three dichalcogenides were within 0.15 eV of the usual values on a substrate, so that with the narrow gaps their affinities came out 0.4 to 0.6 eV too large, while wide-gap BN's ionisation energy was 1.5 eV too small. Those tests were all without HSE06."}, "notes": ["Here k is in the reciprocal vectors of the layer's cell.", "The layer's other figures leave out spin–orbit coupling.", "The shortest contact between the crystal's layers is Se–Se.", "The layer was relaxed with about 14 Å of vacuum between its images, keeping its symmetry, and wasn't tested for distortions or unstable vibrations. Its cell is converged to about 0.3% by its stress, with any steps made between relaxations in fixed cells.", "The space group and the ground state are the bulk crystal's, as are the sizes of the errors in the later notes, though their warnings about the method hold for the layer too.", "The remaining notes are on the crystal's structure and ground state.", "The ground state's two gaps alone don't show whether spin–orbit coupling has inverted the bands.", "Without spin–orbit coupling, the gap in r²SCAN+rVV10 of a compound of Pb, Bi or Po can be far wider than the real one, as it is in PbTe and Bi₂Te₃.", "With spin–orbit coupling a gap in r²SCAN+rVV10 is usually too narrow, unless the bands are inverted, so it needn't be nearer the real one than the gap without."], "caution": "Some of these results are doubtful; see the notes after them.", "structure": {"free_layer": {"layer_group_in_its_standard_setting": "p-3m1", "cell": {"a": 4.129, "b": 4.129, "gamma": 120.0}, "columns": ["element", "x", "y", "height_Å"], "atoms": [["Pb", 0.3333, 0.6667, -1.757], ["Pb", 0.6667, 0.3333, 1.757], ["Bi", 0.0, 0.0, -5.319], ["Bi", 0.0, 0.0, 5.319], ["Se", 0.3333, 0.6667, -6.866], ["Se", 0.6667, 0.3333, 6.866], ["S", 0.6667, 0.3333, -3.497], ["S", 0.0, 0.0, 0.0], ["S", 0.3333, 0.6667, 3.497]], "relaxed_in": "r²SCAN+rVV10"}, "bulk_crystal": {"cell": {"a": 4.138, "c": 16.522}, "sites": [["Pb", "2d", "1/3", "2/3", 0.1061], ["Bi", "2c", 0, 0, 0.3208], ["Se", "2d", "1/3", "2/3", 0.4144], ["S", "1a", 0, 0, 0], ["S", "2d", "1/3", "2/3", 0.789]], "relaxed_in": "r²SCAN+rVV10", "starting_structure": "a guess, made by putting other elements into another crystal's structure, and relaxing or resizing it with learned potentials"}}, "values": {"exfoliation_energy_meV_per_Å2": 18.4, "exfoliation_energy_meV_per_atom": 30, "layer_band_gap_eV": 1.05, "layer_gap_is_direct": null, "layer_least_direct_gap_eV": 1.1, "layer_least_direct_gap_at": "Γ", "layer_band_gap_hse06_eV": 1.27, "layer_band_gap_with_spin_orbit_eV": 0.54, "layer_ionisation_energy_eV": 6.02, "layer_electron_affinity_eV": 4.96, "layer_magnetic_order": "none", "layer_thickness_between_outermost_nuclei_Å": 13.73, "layer_strain_when_freed_percent": -0.2, "layer_spacing_in_the_crystal_Å": 16.52, "shortest_contact_between_layers_Å": 3.7}, "ground_state": {"method": "r²SCAN+rVV10", "program": "dft", "energy_above_hull_meV_per_atom": 4, "magnetic_order": "none"}, "notes_on_the_results": {"notes": ["The layer's gap comes out indirect, with its valence top at a point near k = (0.04, 0.02) and its conduction bottom at Γ, but by under 0.1 eV, too little for the method to settle.", "In HSE06, by the DFT code, at the same positions and without spin–orbit coupling, the layer's gap is 1.27 eV, direct or nearly so. The crystal's gap in HSE06 is 0.89 eV.", "In the DFT code's r²SCAN+rVV10, the layer's gap is 0.54 eV with spin–orbit coupling and 1.05 eV without. The gaps alone don't show whether it has inverted the bands."]}, "run_times": {"this_property": ["r²SCAN+rVV10 single point, 7 runs (9 atoms): from 7 s (25 k-points, cell with vacuum) to 30 s (192 k-points) on 4 vCPUs (Intel Xeon), summing to 1.9 min.", "r²SCAN+rVV10 single point (9 atoms, 192 k-points): 11 s on 16 vCPUs (AMD EPYC).", "r²SCAN+rVV10 relaxation in a fixed cell, 3 runs (9 atoms, 64 k-points, cell with vacuum): from 6 s (5 steps) to 7 s (4 steps) on 16 vCPUs (AMD EPYC), summing to 19 s.", "r²SCAN+rVV10 single point with band energies, 8 runs (9 atoms, 36 k-points, cell with vacuum): from 12 s (bands at 32 k-points) to 19 s (bands at 8 k-points) on 4 vCPUs (Intel Xeon), summing to 1.9 min.", "HSE06 single point with band energies, 2 runs (9 atoms): 31 s (49 k-points, bands at 4 k-points, cell with vacuum) and 40 s (98 k-points, bands at 3 k-points) on 16 vCPUs (AMD EPYC).", "r²SCAN+rVV10+SOC single point with band energies, 2 runs (9 atoms, 25 k-points, cell with vacuum): 7 s (with a search for the band edges over many further k-points) and 8 s (bands at 9 k-points) on 16 vCPUs (AMD EPYC).", "Together these used 46 vCPU-minutes."]}}